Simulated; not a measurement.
{"formula": "K3AsSe3", "space_group": "P2_13", "property": "relaxed structure and formation energy", "method": {"name": "r²SCAN+rVV10", "program": "dft", "known_error": "On compounds with a large volume per atom in our tests, it missed measured formation enthalpies by 0.06 eV per atom and volumes by 1.7% on average. Its competing phases and elements may have used any of our builds. Put on one zero, their energies agreed within 0.13 meV per atom in nine of ten, but about one magnetic run in fifty ended in another state."}, "notes": ["A learned potential took the relaxation's first steps, and DFT finished it. No distortion of lower symmetry was looked for, except any that an order of spins or orbitals brings, so the crystal may be unstable against one.", "The hull is built from a list of measured and predicted phases of these elements, in the same method. Most of those were relaxed by a learned potential and then loosely by DFT, which in a few left the potential's cell as it was.", "A label such as K1 counts that element's sites, in the structure's order.", "The formation energy is relative to bcc K, grey As and trigonal Se.", "Our list of phases has no other structure of this formula, so none was compared.", "The gap in r²SCAN+rVV10 is typically 20 to 30% too narrow, by our tests."], "values": {"formation_energy_eV_per_atom": -1.073, "energy_above_hull_meV_per_atom": 0, "cohesive_energy_eV_per_atom": 3.06, "band_gap_eV": 2.41, "gap_is_direct": true, "least_direct_gap_eV": 2.41, "density_g_per_cm3": 3.19, "volume_Å3_per_atom": 31.95, "magnetic_order": "none", "dimensions_of_bonding": 3, "is_polar": false, "nearest_neighbours_Å": {"As–Se": 2.41, "K–Se": 3.22}, "neighbours": {"K1": "6 Se (3 at 3.44 and 3 at 3.59 Å), 1 K at 3.98 Å and 3 As at 4.00 Å", "K2": "6 Se (3 at 3.24 and 3 at 3.34 Å) [KSe₆ octahedron, angles 69 to 106°]", "K3": "6 Se (3 at 3.22 and 3 at 3.38 Å)", "As": "3 Se at 2.41 Å and 4 K (1 at 3.52 and 3 at 4.00 Å)", "Se": "1 As at 2.41 Å and 6 K at 3.22 to 3.59 Å"}, "shortest_distances_of_other_pairs_Å": {"K–K": 3.76}, "lowest_mixture_of_other_formulas": [{"formula": "K4As2Se5", "space_group": "P2_1/c", "share_of_atoms": 0.786, "formation_energy_eV_per_atom": -0.951, "structure_is_from": "the Materials Project"}, {"formula": "K2Se", "space_group": "Fm-3m", "share_of_atoms": 0.214, "formation_energy_eV_per_atom": -1.292, "structure_is_from": "the Materials Project"}], "energy_above_that_mixture_meV_per_atom": -49}, "structure": {"cell": {"a": 9.635}, "sites": [["K", "4a", 0.0755, 0.0755, 0.0755], ["K", "4a", 0.3139, 0.3139, 0.3139], ["K", "4a", 0.8188, 0.8188, 0.8188], ["As", "4a", 0.5248, 0.5248, 0.5248], ["Se", "12b", 0.0045, 0.2123, 0.3977]], "relaxed_in": "r²SCAN+rVV10", "before_relaxation": {"source": "a calculated one from the Materials Project", "space_group": "P2_13", "cell": {"a": 9.764}, "sites": [["K", "4a", 0.0791, 0.0791, 0.0791], ["K", "4a", 0.3131, 0.3131, 0.3131], ["K", "4a", 0.8169, 0.8169, 0.8169], ["As", "4a", 0.5228, 0.5228, 0.5228], ["Se", "12b", 0.0049, 0.2116, 0.4011]]}}, "notes_on_the_results": {"notes": ["The relaxed crystal is itself among the listed phases, one from the Materials Project, and the Materials Project or the COD lists a sample in its space group.", "No moments survive from a start with parallel spins.", "The band gap is direct, at a point near k = (0.32, 0, 0). The conduction bands are as low at a point near k = (0.22, 0.22, 0.22), to within 0.01 eV. Here k is in the reciprocal axes of the conventional cell."]}, "run_times": {"relaxation_and_ground_state": ["The learned potential PET-MAD, first guess at the structure, which DFT may not use (28 atoms): 11 s on 4 vCPUs (Intel Xeon).", "r²SCAN+rVV10 single point, 2 runs (28 atoms): 30 s (54 k-points) and 89 s (3×3×3 k-mesh, spin-polarised) on 4 vCPUs (Intel Xeon).", "r²SCAN+rVV10 relaxation (28 atoms, 3×3×3 k-mesh, 5 steps): 13 s on 16 vCPUs (AMD EPYC).", "r²SCAN+rVV10 single point with band energies (28 atoms, 3×3×3 k-mesh, bands at 20 k-points): 26 s on 16 vCPUs (AMD EPYC).", "r²SCAN+rVV10 single point with band energies (28 atoms, 3×3×3 k-mesh, bands at 15 k-points): 68 s on 4 vCPUs (AMD EPYC).", "Together these used 24 vCPU-minutes."]}}